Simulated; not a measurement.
{"material": "amorphous Si₀.₆Sc₀.₄O₁.₈ on 4H-SiC", "family": "amorphous insulators on GaN and silicon carbide", "design": {"channel": "4H-SiC", "host": "Si", "guest": "Sc", "share": 0.4, "nitrogen": 0}, "what": "one periodic stack of amorphous Si₀.₆Sc₀.₄O₁.₈ and 4H-SiC(0001), with two interfaces", "formula": "Sc14C120H24O75Si141", "method": "Quenched from the melt with the learned potential PET-MAD, and partly relaxed in r²SCAN with the channel's inner planes held. The barriers use this stack's line-up, HSE06 edges for the channel, and dielectric-dependent PBE0 edges for the vibrating glass. The channel is two mirrored halves, whose backs are capped with hydrogen and face each other across a gap.", "check_against_measurements": {"summary": "Barriers for holes were compared with 18 photoemission values from three groups, mostly of simple oxides on GaN. A change of insulator within one group's values was 0.63 eV off, against 1.03 eV for predicting no change, but among the metal oxides alone it was hardly better than predicting no change. Barriers for electrons failed the same check (1.6 eV off, no better than no change), and oxynitrides, the interface's own dipole and the other properties are unchecked.", "properties": {"barrier for holes": {"bar": "missed, with an error in a change of 0.63 eV, where 0.5 was allowed and predicting no change gives 1.03", "least_change_taken_as_resolved": "0.65 eV"}}, "failed": {"barrier for electrons": "an error in a change of 1.63 eV, against a bar of 0.50 and 1.60 for predicting no change"}}, "caveats": ["The hybrid's gaps of these glasses can miss those of real films by about 2 eV either way. Silica's is 9.9 eV against a measured 8.9 (Afanas'ev and Stesmans, 2000), and MgO's barriers on GaN are 2.3 eV for holes and 0.1 for electrons, against a measured 1.2 and 2.8 (Supardan and colleagues, 2019)."], "caution": "Some of these results are doubtful; see the notes after them.", "against_photoemission": "This very pair wasn't compared. In the check's SiO₂ on 4H-SiC, the insulator's conduction edge over the channel's valence edge is 0.13 eV above one group's measured value, and the barrier for holes is 0.88 eV above one group's measured value. This design may miss by another amount.", "quench_ps": 13.8, "barriers_ev": {"electrons": 1.895, "holes": 2.821}, "r2scan_gap_at_one_k_point_ev": 2.678, "largest_force_left_ev_angstrom": 0.072, "structure_from_learned_potential": {"lattice_angstrom": [[9.228, 5.328, 0.0], [-9.228, 5.328, 0.0], [0.0, 0.0, 45.562]], "sites_fractional": [["Si", 0.0014, 0.5064, 0.6024], ["Si", 0.17, 0.8362, 0.6009], ["Si", 0.9978, 0.0, 0.6008], ["Si", 0.1672, 0.3361, 0.6004], ["Si", 0.3275, 0.6669, 0.6021], ["Si", 0.3238, 0.1652, 0.602], ["Si", 0.5001, 0.505, 0.6011], ["Si", 0.6641, 0.8361, 0.6019], ["Si", 0.4982, 0.0065, 0.5994], ["Si", 0.6675, 0.334, 0.6007], ["Si", 0.8324, 0.6696, 0.6019], ["Si", 0.8226, 0.1651, 0.6021], ["C", 0.1648, 0.6668, 0.5871], ["C", 0.3316, 0.0047, 0.5866], ["C", 0.1627, 0.1682, 0.5868], ["C", 0.3333, 0.5041, 0.5874], ["C", 0.4957, 0.8345, 0.5887], ["C", 0.4973, 0.3337, 0.5894], ["C", 0.6664, 0.6706, 0.5877], ["C", 0.8308, 0.0015, 0.5883], ["C", 0.6639, 0.1695, 0.5856], ["C", 0.8334, 0.502, 0.5882], ["C", 0.0, 0.834, 0.5878], ["C", 0.9964, 0.3349, 0.5896], ["Si", 0.1661, 0.6663, 0.546], ["Si", 0.3329, 0.0011, 0.5458], ["Si", 0.166, 0.1667, 0.5458], ["Si", 0.3335, 0.5011, 0.5461], ["Si", 0.4989, 0.833, 0.5465], ["Si", 0.4993, 0.3329, 0.5467], ["Si", 0.6668, 0.6677, 0.5463], ["Si", 0.8328, 0.0002, 0.5465], ["Si", 0.6663, 0.1673, 0.5453], ["Si", 0.8339, 0.5004, 0.5464], ["Si", 0.9999, 0.8333, 0.5464], ["Si", 0.999, 0.3336, 0.5469], ["C", 0.1667, 0.5, 0.5325], ["C", 0.3333, 0.8333, 0.5325], ["C", 0.1667, 1.0, 0.5325], ["C", 0.3333, 0.3333, 0.5325], ["C", 0.5, 0.6667, 0.5325], ["C", 0.5, 0.1667, 0.5325], ["C", 0.6667, 0.5, 0.5325], ["C", 0.8333, 0.8333, 0.5325], ["C", 0.6667, 1.0, 0.5325], ["C", 0.8333, 0.3333, 0.5325], ["C", 0.0, 0.6667, 0.5325], ["C", 0.0, 0.1667, 0.5325], ["Si", 0.1667, 0.5, 0.491], ["Si", 0.3333, 0.8333, 0.491], ["Si", 0.1667, 1.0, 0.491], ["Si", 0.3333, 0.3333, 0.491], ["Si", 0.5, 0.6667, 0.491], ["Si", 0.5, 0.1667, 0.491], ["Si", 0.6667, 0.5, 0.491], ["Si", 0.8333, 0.8333, 0.491], ["Si", 0.6667, 1.0, 0.491], ["Si", 0.8333, 0.3333, 0.491], ["Si", 0.0, 0.6667, 0.491], ["Si", 0.0, 0.1667, 0.491], ["C", 0.1667, 0.6667, 0.4771], ["C", 0.3333, 0.0, 0.4771], ["C", 0.1667, 0.1667, 0.4771], ["C", 0.3333, 0.5, 0.4771], ["C", 0.5, 0.8333, 0.4771], ["C", 0.5, 0.3333, 0.4771], ["C", 0.6667, 0.6667, 0.4771], ["C", 0.8333, 0.0, 0.4771], ["C", 0.6667, 0.1667, 0.4771], ["C", 0.8333, 0.5, 0.4771], ["C", 0.0, 0.8333, 0.4771], ["C", 0.0, 0.3333, 0.4771], ["Si", 0.1667, 0.6667, 0.4357], ["Si", 0.3333, 0.0, 0.4357], ["Si", 0.1667, 0.1667, 0.4357], ["Si", 0.3333, 0.5, 0.4357], ["Si", 0.5, 0.8333, 0.4357], ["Si", 0.5, 0.3333, 0.4357], ["Si", 0.6667, 0.6667, 0.4357], ["Si", 0.8333, 0.0, 0.4357], ["Si", 0.6667, 0.1667, 0.4357], ["Si", 0.8333, 0.5, 0.4357], ["Si", 0.0, 0.8333, 0.4357], ["Si", 0.0, 0.3333, 0.4357], ["C", 1.0, 0.5, 0.422], ["C", 0.1667, 0.8333, 0.422], ["C", 0.0, 0.0, 0.422], ["C", 0.1667, 0.3333, 0.422], ["C", 0.3333, 0.6667, 0.422], ["C", 0.3333, 0.1667, 0.422], ["C", 0.5, 0.5, 0.422], ["C", 0.6667, 0.8333, 0.422], ["C", 0.5, 1.0, 0.422], ["C", 0.6667, 0.3333, 0.422], ["C", 0.8333, 0.6667, 0.422], ["C", 0.8333, 0.1667, 0.422], ["Si", 1.0, 0.5, 0.3804], ["Si", 0.1667, 0.8333, 0.3804], ["Si", 0.0, 0.0, 0.3804], ["Si", 0.1667, 0.3333, 0.3804], ["Si", 0.3333, 0.6667, 0.3804], ["Si", 0.3333, 0.1667, 0.3804], ["Si", 0.5, 0.5, 0.3804], ["Si", 0.6667, 0.8333, 0.3804], ["Si", 0.5, 1.0, 0.3804], ["Si", 0.6667, 0.3333, 0.3804], ["Si", 0.8333, 0.6667, 0.3804], ["Si", 0.8333, 0.1667, 0.3804], ["C", 0.1667, 0.6667, 0.3666], ["C", 0.3333, 0.0, 0.3666], ["C", 0.1667, 0.1667, 0.3666], ["C", 0.3333, 0.5, 0.3666], ["C", 0.5, 0.8333, 0.3666], ["C", 0.5, 0.3333, 0.3666], ["C", 0.6667, 0.6667, 0.3666], ["C", 0.8333, 0.0, 0.3666], ["C", 0.6667, 0.1667, 0.3666], ["C", 0.8333, 0.5, 0.3666], ["C", 0.0, 0.8333, 0.3666], ["C", 0.0, 0.3333, 0.3666], ["H", 0.1667, 0.6667, 0.3431], ["H", 0.3333, 0.0, 0.3431], ["H", 0.1667, 0.1667, 0.3431], ["H", 0.3333, 0.5, 0.3431], ["H", 0.5, 0.8333, 0.3431], ["H", 0.5, 0.3333, 0.3431], ["H", 0.6667, 0.6667, 0.3431], ["H", 0.8333, 0.0, 0.3431], ["H", 0.6667, 0.1667, 0.3431], ["H", 0.8333, 0.5, 0.3431], ["H", 0.0, 0.8333, 0.3431], ["H", 0.0, 0.3333, 0.3431], ["Si", 0.9967, 0.4957, 0.0023], ["Si", 0.1607, 0.8282, 0.9995], ["Si", 0.9969, 0.9974, 0.9984], ["Si", 0.1657, 0.3412, 0.9981], ["Si", 0.3343, 0.6687, 0.0017], ["Si", 0.339, 0.1687, 0.998], ["Si", 0.5008, 0.5033, 0.0012], ["Si", 0.6693, 0.8382, 0.9977], ["Si", 0.4964, 0.9972, 0.0001], ["Si", 0.6666, 0.3367, 0.0017], ["Si", 0.8354, 0.6665, 1.0], ["Si", 0.8285, 0.1643, 0.9985], ["C", 0.1661, 0.6658, 0.0145], ["C", 0.3298, 0.9985, 0.0126], ["C", 0.1688, 0.1702, 0.0099], ["C", 0.3328, 0.5013, 0.0141], ["C", 0.5021, 0.8344, 0.0135], ["C", 0.4984, 0.3347, 0.0143], ["C", 0.6688, 0.6707, 0.0128], ["C", 0.8327, 0.0008, 0.0133], ["C", 0.663, 0.166, 0.0135], ["C", 0.8322, 0.5008, 0.015], ["C", 0.9995, 0.8333, 0.014], ["C", 0.9972, 0.3287, 0.0138], ["Si", 0.1667, 0.6669, 0.0556], ["Si", 0.3325, 0.9999, 0.0548], ["Si", 0.1671, 0.1675, 0.0538], ["Si", 0.3327, 0.4998, 0.0555], ["Si", 0.5011, 0.8338, 0.0552], ["Si", 0.4992, 0.3332, 0.0555], ["Si", 0.6676, 0.6683, 0.0548], ["Si", 0.833, 0.9999, 0.0546], ["Si", 0.6662, 0.1663, 0.0551], ["Si", 0.8331, 0.5004, 0.0558], ["Si", 0.9998, 0.8333, 0.0551], ["Si", 0.9994, 0.3316, 0.0551], ["C", 0.1667, 0.5, 0.069], ["C", 0.3333, 0.8333, 0.069], ["C", 0.1667, 1.0, 0.069], ["C", 0.3333, 0.3333, 0.069], ["C", 0.5, 0.6667, 0.069], ["C", 0.5, 0.1667, 0.069], ["C", 0.6667, 0.5, 0.069], ["C", 0.8333, 0.8333, 0.069], ["C", 0.6667, 1.0, 0.069], ["C", 0.8333, 0.3333, 0.069], ["C", 0.0, 0.6667, 0.069], ["C", 0.0, 0.1667, 0.069], ["Si", 0.1667, 0.5, 0.1105], ["Si", 0.3333, 0.8333, 0.1105], ["Si", 0.1667, 1.0, 0.1105], ["Si", 0.3333, 0.3333, 0.1105], ["Si", 0.5, 0.6667, 0.1105], ["Si", 0.5, 0.1667, 0.1105], ["Si", 0.6667, 0.5, 0.1105], ["Si", 0.8333, 0.8333, 0.1105], ["Si", 0.6667, 1.0, 0.1105], ["Si", 0.8333, 0.3333, 0.1105], ["Si", 0.0, 0.6667, 0.1105], ["Si", 0.0, 0.1667, 0.1105], ["C", 0.1667, 0.6667, 0.1244], ["C", 0.3333, 0.0, 0.1244], ["C", 0.1667, 0.1667, 0.1244], ["C", 0.3333, 0.5, 0.1244], ["C", 0.5, 0.8333, 0.1244], ["C", 0.5, 0.3333, 0.1244], ["C", 0.6667, 0.6667, 0.1244], ["C", 0.8333, 0.0, 0.1244], ["C", 0.6667, 0.1667, 0.1244], ["C", 0.8333, 0.5, 0.1244], ["C", 0.0, 0.8333, 0.1244], ["C", 0.0, 0.3333, 0.1244], ["Si", 0.1667, 0.6667, 0.1658], ["Si", 0.3333, 0.0, 0.1658], ["Si", 0.1667, 0.1667, 0.1658], ["Si", 0.3333, 0.5, 0.1658], ["Si", 0.5, 0.8333, 0.1658], ["Si", 0.5, 0.3333, 0.1658], ["Si", 0.6667, 0.6667, 0.1658], ["Si", 0.8333, 0.0, 0.1658], ["Si", 0.6667, 0.1667, 0.1658], ["Si", 0.8333, 0.5, 0.1658], ["Si", 0.0, 0.8333, 0.1658], ["Si", 0.0, 0.3333, 0.1658], ["C", 1.0, 0.5, 0.1795], ["C", 0.1667, 0.8333, 0.1795], ["C", 0.0, 0.0, 0.1795], ["C", 0.1667, 0.3333, 0.1795], ["C", 0.3333, 0.6667, 0.1795], ["C", 0.3333, 0.1667, 0.1795], ["C", 0.5, 0.5, 0.1795], ["C", 0.6667, 0.8333, 0.1795], ["C", 0.5, 1.0, 0.1795], ["C", 0.6667, 0.3333, 0.1795], ["C", 0.8333, 0.6667, 0.1795], ["C", 0.8333, 0.1667, 0.1795], ["Si", 1.0, 0.5, 0.2211], ["Si", 0.1667, 0.8333, 0.2211], ["Si", 0.0, 0.0, 0.2211], ["Si", 0.1667, 0.3333, 0.2211], ["Si", 0.3333, 0.6667, 0.2211], ["Si", 0.3333, 0.1667, 0.2211], ["Si", 0.5, 0.5, 0.2211], ["Si", 0.6667, 0.8333, 0.2211], ["Si", 0.5, 1.0, 0.2211], ["Si", 0.6667, 0.3333, 0.2211], ["Si", 0.8333, 0.6667, 0.2211], ["Si", 0.8333, 0.1667, 0.2211], ["C", 0.1667, 0.6667, 0.2349], ["C", 0.3333, 0.0, 0.2349], ["C", 0.1667, 0.1667, 0.2349], ["C", 0.3333, 0.5, 0.2349], ["C", 0.5, 0.8333, 0.2349], ["C", 0.5, 0.3333, 0.2349], ["C", 0.6667, 0.6667, 0.2349], ["C", 0.8333, 0.0, 0.2349], ["C", 0.6667, 0.1667, 0.2349], ["C", 0.8333, 0.5, 0.2349], ["C", 0.0, 0.8333, 0.2349], ["C", 0.0, 0.3333, 0.2349], ["H", 0.1667, 0.6667, 0.2584], ["H", 0.3333, 0.0, 0.2584], ["H", 0.1667, 0.1667, 0.2584], ["H", 0.3333, 0.5, 0.2584], ["H", 0.5, 0.8333, 0.2584], ["H", 0.5, 0.3333, 0.2584], ["H", 0.6667, 0.6667, 0.2584], ["H", 0.8333, 0.0, 0.2584], ["H", 0.6667, 0.1667, 0.2584], ["H", 0.8333, 0.5, 0.2584], ["H", 0.0, 0.8333, 0.2584], ["H", 0.0, 0.3333, 0.2584], ["O", 0.5029, 0.1558, 0.6779], ["Si", 0.0311, 0.1273, 0.7838], ["O", 0.779, 0.1529, 0.6362], ["Si", 0.6988, 0.0527, 0.7027], ["O", 0.8093, 0.9714, 0.8529], ["Sc", 0.3331, 0.9457, 0.669], ["O", 0.724, 0.3235, 0.7845], ["O", 0.748, 0.2044, 0.6855], ["O", 0.517, 0.3771, 0.9194], ["O", 0.7977, 0.1633, 0.899], ["O", 0.9277, 0.6176, 0.6987], ["O", 0.2131, 0.9687, 0.7836], ["Si", 0.5175, 0.5233, 0.6716], ["O", 0.1737, 0.2448, 0.803], ["O", 0.2895, 0.1508, 0.6376], ["O", 0.4476, 0.2218, 0.7959], ["Si", 0.7331, 0.2745, 0.899], ["Si", 0.6429, 0.1713, 0.6555], ["O", 0.6669, 0.5731, 0.8524], ["O", 0.5607, 0.6807, 0.684], ["O", 0.4831, 0.9774, 0.9638], ["O", 0.6179, 0.4634, 0.6838], ["O", 0.9792, 0.9749, 0.9635], ["O", 0.1567, 0.4706, 0.8242], ["O", 0.568, 0.3647, 0.745], ["O", 0.3589, 0.402, 0.685], ["O", 0.6109, 0.5, 0.7957], ["O", 0.6819, 0.0627, 0.7365], ["Sc", 0.1029, 0.8386, 0.822], ["O", 0.0897, 0.5812, 0.7381], ["O", 0.501, 0.5152, 0.6365], ["O", 0.544, 0.9249, 0.6839], ["O", 0.9519, 0.2189, 0.7757], ["O", 0.1045, 0.8357, 0.7338], ["Sc", 0.1402, 0.5222, 0.7733], ["O", 0.1121, 0.1813, 0.6797], ["O", 0.4607, 0.8907, 0.9048], ["O", 0.1713, 0.6076, 0.9232], ["Si", 0.1667, 0.6002, 0.6612], ["O", 0.982, 0.9774, 0.9044], ["Sc", 0.8125, 0.5213, 0.6659], ["Si", 0.3788, 0.051, 0.7993], ["O", 0.8253, 0.6597, 0.6371], ["O", 0.9227, 0.7169, 0.9053], ["O", 0.6762, 0.3205, 0.8711], ["O", 0.1995, 0.8394, 0.6352], ["Si", 0.5044, 0.5207, 0.9304], ["O", 0.6742, 0.8485, 0.9608], ["Si", 0.0761, 0.6907, 0.7163], ["Si", 0.5735, 0.5621, 0.8246], ["Si", 0.0432, 0.8735, 0.8909], ["O", 0.6372, 0.7394, 0.8156], ["O", 0.3447, 0.6364, 0.7743], ["Si", 0.1987, 0.6384, 0.831], ["O", 0.659, 0.3477, 0.966], ["O", 0.3969, 0.4662, 0.8311], ["O", 0.0772, 0.0689, 0.7549], ["Sc", 0.3413, 0.8768, 0.8701], ["O", 0.9884, 0.4849, 0.9675], ["O", 0.9323, 0.9693, 0.8026], ["O", 0.1227, 0.6682, 0.8023], ["O", 0.8024, 0.1487, 0.9633], ["Sc", 0.4672, 0.2709, 0.7099], ["O", 0.1415, 0.7007, 0.8568], ["O", 0.5875, 0.1796, 0.922], ["O", 0.0163, 0.5307, 0.64], ["O", 0.3193, 0.9836, 0.8324], ["Si", 0.5924, 0.355, 0.7796], ["O", 0.1508, 0.808, 0.9636], ["Sc", 0.8367, 0.8193, 0.9382], ["O", 0.3062, 0.6562, 0.6388], ["O", 0.0271, 0.881, 0.8559], ["Sc", 0.7193, 0.5212, 0.8885], ["Sc", 0.7321, 0.149, 0.7754], ["O", 0.0042, 0.9985, 0.6366], ["Si", 0.1967, 0.3488, 0.6709], ["O", 0.6951, 0.9811, 0.8016], ["Sc", 0.9772, 0.6018, 0.9375], ["Si", 0.2437, 0.5297, 0.9424], ["Si", 0.6368, 0.8446, 0.6724], ["Sc", 0.9501, 0.1163, 0.879], ["O", 0.1741, 0.3817, 0.9623], ["O", 0.649, 0.6465, 0.9156], ["O", 0.683, 0.3277, 0.6374], ["Si", 0.178, 0.9957, 0.7486], ["O", 0.1474, 0.4628, 0.6808], ["O", 0.3217, 0.1047, 0.7319], ["O", 0.2056, 0.9015, 0.9004], ["O", 0.1968, 0.7226, 0.687], ["O", 0.779, 0.9628, 0.6907], ["O", 0.5062, 0.0321, 0.6351], ["Sc", 0.6516, 0.018, 0.9362], ["Si", 0.5276, 0.2645, 0.9431], ["O", 0.3758, 0.1774, 0.9615], ["O", 0.3567, 0.5155, 0.9201], ["Si", 0.1396, 0.0694, 0.6594], ["O", 0.3734, 0.7493, 0.8348], ["O", 0.1318, 0.2654, 0.8594], ["Si", 0.2204, 0.3567, 0.8312], ["O", 0.6575, 0.839, 0.6376], ["O", 0.4994, 0.5069, 0.9655], ["O", 0.4765, 0.9915, 0.7851], ["O", 0.844, 0.6649, 0.9638], ["Sc", 0.4813, 0.8055, 0.7959], ["O", 0.1738, 0.9757, 0.681], ["Si", 0.7757, 0.9137, 0.8202], ["O", 0.3372, 0.6702, 0.965], ["O", 0.1866, 0.3482, 0.6356], ["O", 0.8331, 0.4342, 0.9137], ["Sc", 0.3099, 0.8342, 0.936]]}, "structure_after_r2scan": {"lattice_angstrom": [[9.228, 5.328, 0.0], [-9.228, 5.328, 0.0], [0.0, 0.0, 45.562]], "sites_fractional": [["Si", 0.002, 0.5048, 0.6021], ["Si", 0.1707, 0.8345, 0.6011], ["Si", 0.9985, 0.9988, 0.6011], ["Si", 0.168, 0.3346, 0.6004], ["Si", 0.3285, 0.6653, 0.6018], ["Si", 0.3244, 0.1636, 0.6021], ["Si", 0.5006, 0.5029, 0.6013], ["Si", 0.6646, 0.8342, 0.6018], ["Si", 0.499, 0.0044, 0.5995], ["Si", 0.6677, 0.3322, 0.6009], ["Si", 0.8325, 0.6682, 0.6023], ["Si", 0.8239, 0.1635, 0.6019], ["C", 0.1654, 0.6658, 0.587], ["C", 0.3323, 0.0031, 0.5869], ["C", 0.1632, 0.1669, 0.5869], ["C", 0.3341, 0.5024, 0.5875], ["C", 0.4967, 0.8333, 0.5887], ["C", 0.4978, 0.3322, 0.5896], ["C", 0.6665, 0.6688, 0.5879], ["C", 0.8316, 0.0001, 0.5884], ["C", 0.6647, 0.1681, 0.5857], ["C", 0.8335, 0.5008, 0.5885], ["C", 0.0004, 0.8329, 0.5882], ["C", 0.9974, 0.3336, 0.5897], ["Si", 0.1662, 0.6661, 0.546], ["Si", 0.333, 0.0009, 0.546], ["Si", 0.1661, 0.1664, 0.546], ["Si", 0.3338, 0.5009, 0.5462], ["Si", 0.499, 0.8327, 0.5465], ["Si", 0.4993, 0.3324, 0.5468], ["Si", 0.6669, 0.6673, 0.5464], ["Si", 0.8331, 0.9999, 0.5466], ["Si", 0.6663, 0.1671, 0.5454], ["Si", 0.8338, 0.5002, 0.5465], ["Si", 1.0, 0.8329, 0.5466], ["Si", 0.9991, 0.3333, 0.5469], ["C", 0.1667, 0.5, 0.5325], ["C", 0.3333, 0.8333, 0.5325], ["C", 0.1667, 1.0, 0.5325], ["C", 0.3333, 0.3333, 0.5325], ["C", 0.5, 0.6667, 0.5325], ["C", 0.5, 0.1667, 0.5325], ["C", 0.6667, 0.5, 0.5325], ["C", 0.8333, 0.8333, 0.5325], ["C", 0.6667, 1.0, 0.5325], ["C", 0.8333, 0.3333, 0.5325], ["C", 0.0, 0.6667, 0.5325], ["C", 0.0, 0.1667, 0.5325], ["Si", 0.1667, 0.5, 0.491], ["Si", 0.3333, 0.8333, 0.491], ["Si", 0.1667, 1.0, 0.491], ["Si", 0.3333, 0.3333, 0.491], ["Si", 0.5, 0.6667, 0.491], ["Si", 0.5, 0.1667, 0.491], ["Si", 0.6667, 0.5, 0.491], ["Si", 0.8333, 0.8333, 0.491], ["Si", 0.6667, 1.0, 0.491], ["Si", 0.8333, 0.3333, 0.491], ["Si", 0.0, 0.6667, 0.491], ["Si", 0.0, 0.1667, 0.491], ["C", 0.1667, 0.6667, 0.4771], ["C", 0.3333, 0.0, 0.4771], ["C", 0.1667, 0.1667, 0.4771], ["C", 0.3333, 0.5, 0.4771], ["C", 0.5, 0.8333, 0.4771], ["C", 0.5, 0.3333, 0.4771], ["C", 0.6667, 0.6667, 0.4771], ["C", 0.8333, 0.0, 0.4771], ["C", 0.6667, 0.1667, 0.4771], ["C", 0.8333, 0.5, 0.4771], ["C", 0.0, 0.8333, 0.4771], ["C", 0.0, 0.3333, 0.4771], ["Si", 0.1667, 0.6667, 0.4357], ["Si", 0.3333, 0.0, 0.4357], ["Si", 0.1667, 0.1667, 0.4357], ["Si", 0.3333, 0.5, 0.4357], ["Si", 0.5, 0.8333, 0.4357], ["Si", 0.5, 0.3333, 0.4357], ["Si", 0.6667, 0.6667, 0.4357], ["Si", 0.8333, 0.0, 0.4357], ["Si", 0.6667, 0.1667, 0.4357], ["Si", 0.8333, 0.5, 0.4357], ["Si", 0.0, 0.8333, 0.4357], ["Si", 0.0, 0.3333, 0.4357], ["C", 1.0, 0.5, 0.422], ["C", 0.1667, 0.8333, 0.422], ["C", 0.0, 0.0, 0.422], ["C", 0.1667, 0.3333, 0.422], ["C", 0.3333, 0.6667, 0.422], ["C", 0.3333, 0.1667, 0.422], ["C", 0.5, 0.5, 0.422], ["C", 0.6667, 0.8333, 0.422], ["C", 0.5, 1.0, 0.422], ["C", 0.6667, 0.3333, 0.422], ["C", 0.8333, 0.6667, 0.422], ["C", 0.8333, 0.1667, 0.422], ["Si", 1.0, 0.5, 0.3804], ["Si", 0.1667, 0.8333, 0.3804], ["Si", 0.0, 0.0, 0.3804], ["Si", 0.1667, 0.3333, 0.3804], ["Si", 0.3333, 0.6667, 0.3804], ["Si", 0.3333, 0.1667, 0.3804], ["Si", 0.5, 0.5, 0.3804], ["Si", 0.6667, 0.8333, 0.3804], ["Si", 0.5, 1.0, 0.3804], ["Si", 0.6667, 0.3333, 0.3804], ["Si", 0.8333, 0.6667, 0.3804], ["Si", 0.8333, 0.1667, 0.3804], ["C", 0.1667, 0.6667, 0.3666], ["C", 0.3333, 0.0, 0.3666], ["C", 0.1667, 0.1667, 0.3666], ["C", 0.3333, 0.5, 0.3666], ["C", 0.5, 0.8333, 0.3666], ["C", 0.5, 0.3333, 0.3666], ["C", 0.6667, 0.6667, 0.3666], ["C", 0.8333, 0.0, 0.3666], ["C", 0.6667, 0.1667, 0.3666], ["C", 0.8333, 0.5, 0.3666], ["C", 0.0, 0.8333, 0.3666], ["C", 0.0, 0.3333, 0.3666], ["H", 0.1667, 0.6667, 0.3431], ["H", 0.3333, 0.0, 0.3431], ["H", 0.1667, 0.1667, 0.3431], ["H", 0.3333, 0.5, 0.3431], ["H", 0.5, 0.8333, 0.3431], ["H", 0.5, 0.3333, 0.3431], ["H", 0.6667, 0.6667, 0.3431], ["H", 0.8333, 0.0, 0.3431], ["H", 0.6667, 0.1667, 0.3431], ["H", 0.8333, 0.5, 0.3431], ["H", 0.0, 0.8333, 0.3431], ["H", 0.0, 0.3333, 0.3431], ["Si", 0.9987, 0.4945, 0.0027], ["Si", 0.1629, 0.827, 0.9996], ["Si", 0.9986, 0.9964, 0.9985], ["Si", 0.1676, 0.3396, 0.9984], ["Si", 0.336, 0.667, 0.002], ["Si", 0.3412, 0.1674, 0.9981], ["Si", 0.5027, 0.5016, 0.0014], ["Si", 0.6715, 0.8363, 0.998], ["Si", 0.4981, 0.9957, 0.0003], ["Si", 0.6683, 0.3354, 0.002], ["Si", 0.8374, 0.6652, 0.0002], ["Si", 0.8303, 0.1636, 0.9991], ["C", 0.168, 0.6649, 0.0146], ["C", 0.3315, 0.9974, 0.0127], ["C", 0.1705, 0.1689, 0.0097], ["C", 0.3348, 0.4999, 0.0142], ["C", 0.5037, 0.8331, 0.0137], ["C", 0.5, 0.3336, 0.0144], ["C", 0.6703, 0.6689, 0.0129], ["C", 0.8348, 0.0, 0.0135], ["C", 0.6643, 0.1651, 0.0137], ["C", 0.8339, 0.4996, 0.0151], ["C", 0.0015, 0.8327, 0.014], ["C", 0.9992, 0.3277, 0.0141], ["Si", 0.1669, 0.6667, 0.0556], ["Si", 0.3326, 0.9995, 0.0547], ["Si", 0.1674, 0.1672, 0.0538], ["Si", 0.333, 0.4995, 0.0555], ["Si", 0.5014, 0.8335, 0.0552], ["Si", 0.4994, 0.3329, 0.0555], ["Si", 0.6679, 0.6679, 0.0548], ["Si", 0.8334, 0.9997, 0.0547], ["Si", 0.6662, 0.166, 0.0551], ["Si", 0.8332, 0.5002, 0.0559], ["Si", 0.0002, 0.8331, 0.0551], ["Si", 0.9997, 0.3313, 0.0552], ["C", 0.1667, 0.5, 0.069], ["C", 0.3333, 0.8333, 0.069], ["C", 0.1667, 1.0, 0.069], ["C", 0.3333, 0.3333, 0.069], ["C", 0.5, 0.6667, 0.069], ["C", 0.5, 0.1667, 0.069], ["C", 0.6667, 0.5, 0.069], ["C", 0.8333, 0.8333, 0.069], ["C", 0.6667, 1.0, 0.069], ["C", 0.8333, 0.3333, 0.069], ["C", 0.0, 0.6667, 0.069], ["C", 0.0, 0.1667, 0.069], ["Si", 0.1667, 0.5, 0.1105], ["Si", 0.3333, 0.8333, 0.1105], ["Si", 0.1667, 1.0, 0.1105], ["Si", 0.3333, 0.3333, 0.1105], ["Si", 0.5, 0.6667, 0.1105], ["Si", 0.5, 0.1667, 0.1105], ["Si", 0.6667, 0.5, 0.1105], ["Si", 0.8333, 0.8333, 0.1105], ["Si", 0.6667, 1.0, 0.1105], ["Si", 0.8333, 0.3333, 0.1105], ["Si", 0.0, 0.6667, 0.1105], ["Si", 0.0, 0.1667, 0.1105], ["C", 0.1667, 0.6667, 0.1244], ["C", 0.3333, 0.0, 0.1244], ["C", 0.1667, 0.1667, 0.1244], ["C", 0.3333, 0.5, 0.1244], ["C", 0.5, 0.8333, 0.1244], ["C", 0.5, 0.3333, 0.1244], ["C", 0.6667, 0.6667, 0.1244], ["C", 0.8333, 0.0, 0.1244], ["C", 0.6667, 0.1667, 0.1244], ["C", 0.8333, 0.5, 0.1244], ["C", 0.0, 0.8333, 0.1244], ["C", 0.0, 0.3333, 0.1244], ["Si", 0.1667, 0.6667, 0.1658], ["Si", 0.3333, 0.0, 0.1658], ["Si", 0.1667, 0.1667, 0.1658], ["Si", 0.3333, 0.5, 0.1658], ["Si", 0.5, 0.8333, 0.1658], ["Si", 0.5, 0.3333, 0.1658], ["Si", 0.6667, 0.6667, 0.1658], ["Si", 0.8333, 0.0, 0.1658], ["Si", 0.6667, 0.1667, 0.1658], ["Si", 0.8333, 0.5, 0.1658], ["Si", 0.0, 0.8333, 0.1658], ["Si", 0.0, 0.3333, 0.1658], ["C", 1.0, 0.5, 0.1795], ["C", 0.1667, 0.8333, 0.1795], ["C", 0.0, 0.0, 0.1795], ["C", 0.1667, 0.3333, 0.1795], ["C", 0.3333, 0.6667, 0.1795], ["C", 0.3333, 0.1667, 0.1795], ["C", 0.5, 0.5, 0.1795], ["C", 0.6667, 0.8333, 0.1795], ["C", 0.5, 1.0, 0.1795], ["C", 0.6667, 0.3333, 0.1795], ["C", 0.8333, 0.6667, 0.1795], ["C", 0.8333, 0.1667, 0.1795], ["Si", 1.0, 0.5, 0.2211], ["Si", 0.1667, 0.8333, 0.2211], ["Si", 0.0, 0.0, 0.2211], ["Si", 0.1667, 0.3333, 0.2211], ["Si", 0.3333, 0.6667, 0.2211], ["Si", 0.3333, 0.1667, 0.2211], ["Si", 0.5, 0.5, 0.2211], ["Si", 0.6667, 0.8333, 0.2211], ["Si", 0.5, 1.0, 0.2211], ["Si", 0.6667, 0.3333, 0.2211], ["Si", 0.8333, 0.6667, 0.2211], ["Si", 0.8333, 0.1667, 0.2211], ["C", 0.1667, 0.6667, 0.2349], ["C", 0.3333, 0.0, 0.2349], ["C", 0.1667, 0.1667, 0.2349], ["C", 0.3333, 0.5, 0.2349], ["C", 0.5, 0.8333, 0.2349], ["C", 0.5, 0.3333, 0.2349], ["C", 0.6667, 0.6667, 0.2349], ["C", 0.8333, 0.0, 0.2349], ["C", 0.6667, 0.1667, 0.2349], ["C", 0.8333, 0.5, 0.2349], ["C", 0.0, 0.8333, 0.2349], ["C", 0.0, 0.3333, 0.2349], ["H", 0.1667, 0.6667, 0.2584], ["H", 0.3333, 0.0, 0.2584], ["H", 0.1667, 0.1667, 0.2584], ["H", 0.3333, 0.5, 0.2584], ["H", 0.5, 0.8333, 0.2584], ["H", 0.5, 0.3333, 0.2584], ["H", 0.6667, 0.6667, 0.2584], ["H", 0.8333, 0.0, 0.2584], ["H", 0.6667, 0.1667, 0.2584], ["H", 0.8333, 0.5, 0.2584], ["H", 0.0, 0.8333, 0.2584], ["H", 0.0, 0.3333, 0.2584], ["O", 0.509, 0.1509, 0.6783], ["Si", 0.0491, 0.1164, 0.7842], ["O", 0.7814, 0.1499, 0.6364], ["Si", 0.7091, 0.0482, 0.7023], ["O", 0.8243, 0.9616, 0.8528], ["Sc", 0.3339, 0.9453, 0.6688], ["O", 0.7426, 0.3125, 0.7859], ["O", 0.7523, 0.1997, 0.6858], ["O", 0.5218, 0.3722, 0.9197], ["O", 0.8049, 0.1555, 0.8995], ["O", 0.9328, 0.597, 0.6996], ["O", 0.2296, 0.9553, 0.7829], ["Si", 0.5207, 0.5178, 0.6719], ["O", 0.1914, 0.2307, 0.8037], ["O", 0.2913, 0.1466, 0.638], ["O", 0.4647, 0.2098, 0.7966], ["Si", 0.7407, 0.2673, 0.8996], ["Si", 0.6482, 0.167, 0.6554], ["O", 0.6849, 0.5703, 0.853], ["O", 0.5712, 0.6771, 0.6845], ["O", 0.4869, 0.9749, 0.964], ["O", 0.6206, 0.4572, 0.6844], ["O", 0.9811, 0.9728, 0.9635], ["O", 0.1766, 0.459, 0.8243], ["O", 0.586, 0.3528, 0.7461], ["O", 0.3609, 0.4024, 0.6852], ["O", 0.6321, 0.4887, 0.7967], ["O", 0.6997, 0.0571, 0.7365], ["Sc", 0.1168, 0.8223, 0.8213], ["O", 0.1091, 0.5774, 0.7383], ["O", 0.5035, 0.5105, 0.6369], ["O", 0.5522, 0.9198, 0.6846], ["O", 0.9701, 0.2084, 0.7766], ["O", 0.1091, 0.8235, 0.7336], ["Sc", 0.159, 0.5118, 0.7728], ["O", 0.1146, 0.1806, 0.6801], ["O", 0.469, 0.8839, 0.9055], ["O", 0.1758, 0.6028, 0.9235], ["Si", 0.1686, 0.5978, 0.6606], ["O", 0.9972, 0.9724, 0.9033], ["Sc", 0.8165, 0.5177, 0.6655], ["Si", 0.3931, 0.0381, 0.7992], ["O", 0.8259, 0.6581, 0.6377], ["O", 0.9306, 0.7112, 0.9056], ["O", 0.6846, 0.3138, 0.8716], ["O", 0.1998, 0.835, 0.6356], ["Si", 0.5108, 0.5168, 0.9306], ["O", 0.6789, 0.8454, 0.9611], ["Si", 0.0841, 0.6791, 0.7162], ["Si", 0.5909, 0.5519, 0.8248], ["Si", 0.053, 0.8638, 0.8902], ["O", 0.6547, 0.7288, 0.8152], ["O", 0.3628, 0.6215, 0.7749], ["Si", 0.2182, 0.6265, 0.8308], ["O", 0.6624, 0.3456, 0.9662], ["O", 0.4149, 0.4532, 0.8317], ["O", 0.0957, 0.0608, 0.7551], ["Sc", 0.3535, 0.8652, 0.8701], ["O", 0.9921, 0.4819, 0.968], ["O", 0.9496, 0.9591, 0.8027], ["O", 0.1431, 0.6561, 0.802], ["O", 0.8054, 0.1477, 0.9639], ["Sc", 0.4821, 0.265, 0.7109], ["O", 0.1576, 0.687, 0.8564], ["O", 0.5942, 0.1753, 0.9225], ["O", 0.017, 0.5286, 0.6399], ["O", 0.3308, 0.9702, 0.8321], ["Si", 0.6106, 0.3426, 0.7806], ["O", 0.1551, 0.8054, 0.9636], ["Sc", 0.8442, 0.8162, 0.9382], ["O", 0.3079, 0.6527, 0.6385], ["O", 0.0382, 0.8621, 0.8551], ["Sc", 0.7289, 0.5152, 0.8895], ["Sc", 0.7511, 0.1398, 0.7756], ["O", 0.0056, 0.998, 0.6369], ["Si", 0.1995, 0.3475, 0.6708], ["O", 0.7126, 0.9707, 0.8015], ["Sc", 0.9839, 0.5984, 0.9382], ["Si", 0.2496, 0.527, 0.9426], ["Si", 0.6437, 0.8398, 0.6723], ["Sc", 0.9612, 0.1101, 0.879], ["O", 0.1776, 0.3792, 0.9625], ["O", 0.6566, 0.6417, 0.916], ["O", 0.6855, 0.3246, 0.6378], ["Si", 0.1922, 0.9838, 0.7482], ["O", 0.1481, 0.4604, 0.6804], ["O", 0.3376, 0.0901, 0.7316], ["O", 0.2148, 0.8911, 0.8999], ["O", 0.2021, 0.72, 0.6868], ["O", 0.7888, 0.9586, 0.6899], ["O", 0.5088, 0.0285, 0.6354], ["Sc", 0.6575, 0.0129, 0.9372], ["Si", 0.5325, 0.2596, 0.9433], ["O", 0.3809, 0.1743, 0.9617], ["O", 0.3636, 0.5136, 0.9205], ["Si", 0.1407, 0.0682, 0.6596], ["O", 0.392, 0.7398, 0.8346], ["O", 0.1473, 0.254, 0.8598], ["Si", 0.238, 0.3441, 0.8314], ["O", 0.6581, 0.834, 0.6375], ["O", 0.5036, 0.5047, 0.9656], ["O", 0.4928, 0.9798, 0.7856], ["O", 0.8486, 0.6633, 0.964], ["Sc", 0.4994, 0.7948, 0.7954], ["O", 0.1746, 0.9743, 0.6815], ["Si", 0.7925, 0.9025, 0.82], ["O", 0.341, 0.6675, 0.9652], ["O", 0.1888, 0.3449, 0.6356], ["O", 0.8394, 0.427, 0.9145], ["Sc", 0.3156, 0.8318, 0.9363]]}, "definitions": "The barrier for holes is the channel's valence edge less the insulator's, and that for electrons is the insulator's conduction edge less the channel's. By our own rule, the glass's valence edge passes over one filled level for every 20 anions, which in oxides usually puts it 0.2 to 0.7 eV under the highest, and with nitrogen can put it further. Its conduction edge passes over up to as many empty levels that are spread over fewer than ten atoms.", "notes_on_the_results": {"known_limit": "Against 12 measured cases on GaN and SiC, ten of this method's conduction edges were within about 0.8 eV, as often high as low. MgO's was about 3 eV too low, and that of an oxide of Al and Ti 1.5 eV too high. So a change in the barrier for electrons between insulators was no better than predicting none. "}, "run_times": ["r²SCAN and HSE06 on the channel's crystal (8 atoms): 8 s on 16 vCPUs (Intel Xeon).", "melt, quench and vibrations of the glass with PET-MAD, 6 runs (112 atoms): 978 to 3,005 s each on 4 vCPUs (AMD EPYC, Intel Xeon).", "r²SCAN relaxation of the glass in the DFT code, 6 runs (112 atoms): 117 to 459 s each on 16 vCPUs (AMD EPYC).", "levels of the glass in the DFT code, once with HSE06 and twice with dielectric-dependent PBE0, 6 runs (112 atoms): 226 to 379 s each on 16 vCPUs (AMD EPYC, Intel Xeon).", "melt and quench of the insulator on the channel with PET-MAD, 10 runs (278 atoms): 694 to 3,382 s each on 16 vCPUs (AMD EPYC, Intel Xeon).", "r²SCAN relaxation of the stack in the DFT code, 10 runs (374 atoms): 132 to 309 s each on 16 vCPUs (AMD EPYC, Intel Xeon)."]}